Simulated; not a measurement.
{"formula": "Rb3KAu2Sb2", "space_group": "Pm", "property": "relaxed structure and formation energy", "method": {"name": "r²SCAN+rVV10", "program": "dft"}, "notes": ["A learned potential took the relaxation's first steps, and DFT finished it. No distortion of lower symmetry was looked for, except any that an order of spins or orbitals brings, so the crystal may be unstable against one.", "The values with spin–orbit coupling rest on a further run, with no atom moved. All the others leave it out.", "The hull is built from a list of measured and predicted phases of these elements, in the same method. Most of those were relaxed by a learned potential and then loosely by DFT, which in a few left the potential's cell as it was.", "In our tests the cohesive energies of 22 transition metals missed by 0.4 eV per atom on average, and a compound carries its elements' errors in proportion.", "A label such as Rb1 counts that element's sites, in the structure's order.", "The formation energy is relative to bcc Rb, bcc K, fcc Au and rhombohedral Sb.", "Our list of phases has no other structure of this formula, so none was compared.", "The gap in r²SCAN+rVV10 is typically 20 to 30% too narrow, by our tests."], "structure": {"cell": {"a": 6.488, "b": 6.695, "c": 6.891, "beta": 107.61}, "sites": [["Rb", "1a", 0, 0, 0], ["Rb", "1a", 0.3498, 0, 0.6753], ["Rb", "1b", 0.0325, 0.5, 0.3111], ["K", "1b", 0.6866, 0.5, 0.6359], ["Au", "2c", 0.5139, 0.2517, 0.1619], ["Sb", "1a", 0.7675, 0, 0.4255], ["Sb", "1b", 0.2692, 0.5, 0.8866]], "relaxed_in": "r²SCAN+rVV10", "before_relaxation": {"source": "a calculated one from the Open Quantum Materials Database", "space_group": "Pm", "cell": {"a": 6.747, "b": 6.936, "c": 6.853, "beta": 107.93}, "sites": [["Rb", "1a", 0, 0, 0], ["Rb", "1a", 0.3421, 0, 0.6631], ["Rb", "1b", 0.0106, 0.5, 0.3245], ["K", "1b", 0.6695, 0.5, 0.6616], ["Au", "2c", 0.5046, 0.2513, 0.1672], ["Sb", "1a", 0.7602, 0, 0.4226], ["Sb", "1b", 0.2545, 0.5, 0.9016]]}}, "values": {"formation_energy_eV_per_atom": -0.575, "energy_above_hull_meV_per_atom": 3, "cohesive_energy_eV_per_atom": 2.65, "band_gap_eV": 1.28, "gap_is_direct": true, "least_direct_gap_eV": 1.28, "density_g_per_cm3": 5.43, "volume_Å3_per_atom": 35.66, "magnetic_order": "none", "formation_energy_with_spin_orbit_eV_per_atom": -0.568, "band_gap_with_spin_orbit_eV": 1.21, "least_direct_gap_with_spin_orbit_eV": 1.21, "dimensions_of_bonding": 3, "is_polar": true, "nearest_neighbours_Å": {"Au–Sb": 2.65, "K–Au": 3.53, "Rb–Au": 3.6}, "neighbours": {"Rb1": "4 Au (2 at 3.60 and 2 at 4.02 Å), 5 Rb at 3.64 to 4.52 Å, 4 Sb (1 at 3.68, 1 at 3.79 and 2 at 3.96 Å) and 2 K at 4.31 Å", "Rb2": "2 Au at 3.61 Å, 4 Sb (1 at 3.62, 1 at 3.65 and 2 at 3.75 Å), 5 Rb (1 at 3.64 and 4 at 4.13 to 4.52 Å) and 2 K at 4.05 Å [2 more Au at 4.33 Å]", "Rb3": "4 Au (2 at 3.61 and 2 at 3.94 Å), 3 K (1 at 3.62, 1 at 4.16 and 1 at 4.51 Å), 4 Sb (1 at 3.69, 1 at 3.79 and 2 at 3.95 Å) and 4 Rb (2 at 3.95 and 2 at 4.31 Å)", "K": "2 Au at 3.53 Å, 7 Rb (1 at 3.62 and 6 at 4.05 to 4.51 Å) and 4 Sb (1 at 3.63, 1 at 3.65 and 2 at 3.75 Å) [2 more Au at 4.43 Å]", "Au": "2 Sb at 2.65 and 2.66 Å (178° apart), 2 Au at 3.32 and 3.37 Å, 1 K at 3.53 Å and 5 Rb at 3.60 to 4.02 Å", "Sb1 and Sb2": "2 Au at 2.65 to 2.66 Å (77 to 79° apart), 6 Rb at 3.62 to 3.96 Å and 2 K at 3.63 to 3.75 Å"}, "lowest_mixture_of_other_formulas": [{"formula": "Rb2AuSb", "space_group": "Cmcm", "share_of_atoms": 0.5, "formation_energy_eV_per_atom": -0.575, "structure_is_by_analogy": true}, {"formula": "RbKAuSb", "space_group": "P2_1/m", "share_of_atoms": 0.5, "formation_energy_eV_per_atom": -0.581, "structure_is_from": "OQMD"}], "energy_above_that_mixture_meV_per_atom": 3}, "notes_on_the_results": {"notes": ["No moments survive from a start with parallel spins.", "The band gap is direct, at Γ."], "on_the_method": {"known_error": "On compounds with a large volume per atom in our tests, it missed measured formation enthalpies by 0.06 eV per atom and volumes by 1.7% on average. Its competing phases and elements may have used any of our builds. Put on one zero, their energies agreed within 0.13 meV per atom in nine of ten, but about one magnetic run in fifty ended in another state."}}, "run_times": {"relaxation_and_ground_state": ["The learned potential PET-MAD, first guess at the structure, which DFT may not use (8 atoms): 10 s on 4 vCPUs (AMD EPYC).", "r²SCAN+rVV10 single point, 2 runs (8 atoms): 21 s (3×3×3 k-mesh) and 45 s (36 k-points, spin-polarised) on 4 vCPUs (Intel Xeon).", "r²SCAN+rVV10 relaxation (8 atoms, 36 k-points, 7 steps): 45 s on 4 vCPUs (Intel Xeon).", "r²SCAN+rVV10 relaxation (8 atoms, 150 k-points, 2 steps): 27 s on 16 vCPUs (Intel Xeon).", "r²SCAN+rVV10 single point with band energies (8 atoms, 36 k-points, bands at 88 k-points): 13 s on 16 vCPUs (AMD EPYC).", "r²SCAN+rVV10 single point with band energies (8 atoms, 36 k-points, bands at 10 k-points): 21 s on 4 vCPUs (Intel Xeon).", "r²SCAN+rVV10+SOC single point with band energies (8 atoms, 3×3×3 k-mesh, bands at 12 k-points): 7 s on 16 vCPUs (AMD EPYC).", "Together these used 22 vCPU-minutes."]}}